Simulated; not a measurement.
{"formula": "ZrI3", "space_group": "P6_3/mcm", "property": "phonon-limited electrical resistivity", "method": {"name": "Harmonic phonons and their coupling to the electrons by linear response in PBEsol, with spin–orbit coupling, and then the Boltzmann equation, whose result our own script scales to the converged plasma energy", "program": "dft", "known_error": "In our tests on 16 heavy metals it gave 0.6 to 1.3 times the measured resistivities, and typically 0.85 times, but no crystal in those tests has separate chains or molecules."}, "notes": ["The mesh of phonons stands for a supercell 13 Å wide. The electrons' smearing of 0.4 eV, with which the phonons were calculated, can hide a weak charge-density wave. For the sums over the Fermi surface, the phonons and their coupling were interpolated onto a much denser mesh.", "The resistivity that is given without an axis is the inverse of the conductivity's mean over directions, the mean free path is a mean too, and the plasma energy a root mean square.", "In our tests on 19 superconductors, which were without spin–orbit coupling, λ in PBEsol missed the value inferred from experiment by a factor of 1.4 on average.", "It's in PBEsol since we don't run r²SCAN's linear response with spin–orbit coupling."], "caution": "Some of these results are doubtful; see the notes after them.", "structure": {"cell": {"a": 7.32, "c": 6.521}, "sites": [["Zr", "2b", 0, 0, 0], ["I", "6g", 0.3295, 0, 0.25]], "relaxed_in": "r²SCAN+rVV10", "starting_structure": "a calculated one from the Materials Project"}, "values": {"resistivity_300K_microohm_cm": 210, "resistivity_by_axis_300K_microohm_cm": {"a": 410, "c": 110}, "resistivity_rise_300K_percent_per_K": 0.34, "resistivity_77K_microohm_cm": 47, "resistivity_of_8nm_wire_along_best_of_three_axes_300K_microohm_cm": 110, "current_weighted_mean_free_path_300K_nm": 2.4, "drude_lifetime_300K_fs": 4.7, "electronic_thermal_conductivity_by_wiedemann_franz_300K_W_per_m_K": 3.5, "plasma_energy_eV": 2.2, "plasma_energy_by_axis_eV": {"a": 1.1, "c": 3.5}, "root_mean_square_fermi_speed_1e6_m_per_s": 0.37, "states_of_both_spins_at_fermi_level_per_eV_per_atom": 0.51, "electron_phonon_coupling_lambda": 0.45, "transport_electron_phonon_coupling": 0.86, "phonon_energy_below_which_half_of_the_transport_coupling_lies_meV": 7.9, "phonon_energy_below_which_half_of_the_resistivity_at_77K_lies_meV": 7.3}, "ground_state": {"method": "r²SCAN+rVV10", "program": "dft", "energy_above_hull_meV_per_atom": 0, "magnetic_order": "none"}, "notes_on_the_results": {"notes": ["A separate calculation in r²SCAN, without spin–orbit coupling, found an imaginary harmonic phonon, of 19.1i meV. So the crystal may distort, or its softest phonons may depend much on the method or the meshes, and these values may be well off.", "The values aren't for the structure given, but for the one to which it relaxes again in PBEsol without dispersion forces or spin–orbit coupling, where its volume is 1.0% smaller.", "In μΩ cm, the resistivity is 1207 times the transport coupling, λ_tr, over the square of the plasma energy in eV, times 0.99 for how fully 300 K excites the phonons, and times 1.01 for the rest: the current favours the states that scatter least, and the bands change within kT of the Fermi level. The rise with temperature and the value at 77 K are by Ziman's formula, which at 77 K lay 10 to 80% above the full Boltzmann equation in our tests.", "The mean free path is so short that a real crystal's resistivity would begin to saturate, below the value given. The wire is a square one along c, the best of three directions at right angles, whose walls scatter every electron diffusely. Wires in other directions may differ: in our two tests on cubic metals, they gave up to 7% more in NiAl, and about twice as much in ReO₃.", "The mean free path isn't scaled to the converged plasma energy, and its convergence with the mesh for the Fermi surface wasn't checked. With an eighth of the points on the mesh for the Fermi surface, the resistivity comes out within 1%, and the wire's differs by 1%. The full mesh's density of states is within 3% of the converged one. The phonons' own mesh wasn't refined.", "PBEsol has no long-range dispersion forces between its chains, so their spacing, the softest phonons and the conduction between them may be off. Metallic chains are also prone to a Peierls distortion, which the smearing can hide, and which may open a gap."]}, "run_times": {"this_property": ["PBEsol single point (8 atoms, 4×4×4 k-mesh): 6 s on 4 vCPUs (AMD EPYC).", "PBEsol relaxation (8 atoms, 150 k-points, 5 steps): 14 s on 4 vCPUs (AMD EPYC).", "PBEsol relaxation (8 atoms, 392 k-points, 5 steps): 11 s on 16 vCPUs (AMD EPYC).", "PBEsol+SOC DFPT electron–phonon coupling with its ground state, Boltzmann resistivity and Eliashberg equations (8 atoms, 6×6×6 k-mesh, 2×2×2 q-mesh, 14×14×14 fine k- and q-mesh): 18 min on 60 vCPUs (Intel Xeon).", "Together these used 18 vCPU-hours."]}}